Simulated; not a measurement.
{"formula": "Ba2MgAl3Sn4", "space_group": "P-4m2", "property": "electric field gradients and quadrupole couplings", "method": {"name": "r²SCAN", "program": "dft", "known_error": "In our tests on 74 crystals, 83 quadrupole couplings of various elements lay typically 10% from the measured ones, and within 25% four times in five, though small ones can be far off."}, "notes": ["The gradients are for atoms at rest. Vzz is the tensor's principal value of largest size. A coupling is the size of eQVzz/h, for the isotope's tabulated quadrupole moment Q (Stone, IAEA, INDC(NDS)-0833, 2021). A site's number counts its element's sites in the structure's order.", "Spin–orbit coupling is left out, which can move the gradients at and beside Sn. In our tests it moved some heavy elements' by next to nothing, and Bi's in Bi₂Se₃ by over half."], "caution": "Some of these results are doubtful; see the notes after them.", "structure": {"cell": {"a": 5.07, "c": 10.88}, "sites": [["Ba", "2g", 0, 0.5, 0.2544], ["Mg", "1a", 0, 0, 0], ["Al", "1b", 0.5, 0.5, 0], ["Al", "2g", 0, 0.5, 0.617], ["Sn", "1c", 0.5, 0.5, 0.5], ["Sn", "1d", 0, 0, 0.5], ["Sn", "2g", 0, 0.5, 0.869]], "relaxed_in": "r²SCAN", "starting_structure": "a calculated one from the Alexandria database"}, "values": {"sites": {"Ba": {"Vzz_1e21_V_per_m2": 1.25, "asymmetry": 0.53, "isotope": "137Ba", "quadrupole_coupling_size_MHz": 7.16, "highest_NQR_line_MHz": 3.74}, "Mg": {"Vzz_1e21_V_per_m2": -0.19, "asymmetry": 0.0, "isotope": "25Mg", "quadrupole_coupling_size_MHz": 0.912, "highest_NQR_line_MHz": 0.274}, "Al1": {"Vzz_1e21_V_per_m2": -1.51, "asymmetry": 0.0, "Vzz_axis": "along c", "isotope": "27Al", "quadrupole_coupling_size_MHz": 5.36, "highest_NQR_line_MHz": 1.61}, "Al2": {"Vzz_1e21_V_per_m2": -0.59, "asymmetry": 0.14, "Vzz_axis": "along c (towards a neighbouring Sn)", "isotope": "27Al", "quadrupole_coupling_size_MHz": 2.11, "highest_NQR_line_MHz": 0.629}, "Sn1": {"Vzz_1e21_V_per_m2": -14.8, "asymmetry": 0.0}, "Sn2": {"Vzz_1e21_V_per_m2": -15.6, "asymmetry": 0.0}, "Sn3": {"Vzz_1e21_V_per_m2": -11.1, "asymmetry": 0.83}}}, "ground_state": {"method": "r²SCAN", "program": "dft", "energy_above_hull_meV_per_atom": 52, "magnetic_order": "none"}, "notes_on_the_results": {"notes": ["By Löwdin's projections, Al1's p orbital along the axis of Vzz holds 0.73 electrons, and the two across it 0.67 each on average; Al2's p orbital along the axis of Vzz holds 0.71 electrons, and the two across it 0.69 each on average. These counts move charge from anions to cations, so they compare only between sites with like neighbours, and to about 0.03 electron. In our tests an imbalance of under 0.2 electron followed the gradient poorly.", "At Ba, Mg, Sn1, Sn2 and Sn3, a coarser mesh of k-points may change the gradient by up to a quarter, or by 0.04 × 10²¹ V/m² where it is small.", "Where the asymmetry is near 1, Vzz's sign and axis say little."]}, "run_times": {"this_property": ["r²SCAN single point with electric field gradients (10 atoms, 1,440 k-points): 22 s on 16 vCPUs (AMD EPYC).", "r²SCAN single point with electric field gradients (10 atoms, 648 k-points): 33 s on 4 vCPUs (AMD EPYC).", "r²SCAN single point (10 atoms, 294 k-points): 28 s on 4 vCPUs (AMD EPYC).", "Together these used 9.9 vCPU-minutes."]}}